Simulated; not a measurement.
{"formula": "Sr2CaAg3Sn4", "space_group": "P-4m2", "property": "Mössbauer parameters", "of": {"nucleus": "119Sn"}, "method": {"name": "r²SCAN", "program": "dft", "known_error": "In our tests its isomer shifts missed 27 measured ones by 0.12 mm/s on average, and its splittings were typically a quarter off, and too large for tin(II)."}, "notes": ["The parameters are for atoms at rest. Velocities are for the γ ray of 23.87 keV. The splitting has the sign of eQVzz, for the excited level's tabulated quadrupole moment Q of −132 mb (Stone, IAEA, INDC(NDS)-0833, 2021). A site's number counts its element's sites in the structure's order.", "The isomer shift is against CaSnO₃ or SnO₂, from the density at the nucleus by a straight line that is fitted to the measured shifts of 27 sites. How well it ranks similar crystals hasn't been tested.", "Spin–orbit coupling is left out, which can move the gradients at and beside Sn. In our tests it moved some heavy elements' by next to nothing, and Bi's in Bi₂Se₃ by over half."], "structure": {"cell": {"a": 4.573, "c": 13.084}, "sites": [["Sr", "2g", 0, 0.5, 0.2684], ["Ca", "1a", 0, 0, 0], ["Ag", "1b", 0.5, 0.5, 0], ["Ag", "2g", 0, 0.5, 0.635], ["Sn", "1c", 0.5, 0.5, 0.5], ["Sn", "1d", 0, 0, 0.5], ["Sn", "2g", 0, 0.5, 0.8438]], "relaxed_in": "r²SCAN", "starting_structure": "a calculated one from the Alexandria database"}, "values": {"sites": {"Sn1": {"isomer_shift_mm_per_s": 2.2, "quadrupole_splitting_mm_per_s": 1.35, "Vzz_1e21_V_per_m2": -16.2, "asymmetry": 0, "Vzz_axis": "along c"}, "Sn2": {"isomer_shift_mm_per_s": 2.2, "quadrupole_splitting_mm_per_s": 1.49, "Vzz_1e21_V_per_m2": -18.0, "asymmetry": 0, "Vzz_axis": "along c"}, "Sn3": {"isomer_shift_mm_per_s": 2.01, "quadrupole_splitting_mm_per_s": -1.42, "Vzz_1e21_V_per_m2": 17.0, "asymmetry": 0.18, "Vzz_axis": "at right angles to c"}}, "mean_isomer_shift_mm_per_s": 2.11}, "ground_state": {"method": "r²SCAN", "program": "dft", "energy_above_hull_meV_per_atom": 103, "magnetic_order": "none"}, "notes_on_the_results": {"notes": ["By Löwdin's projections, Sn1's valence shell holds 1.52 s and 2.87 p electrons, of which the p orbital along the axis of Vzz holds 1.17 electrons, and the two across it 0.85 each on average; Sn2's valence shell holds 1.52 s and 2.87 p electrons, of which the p orbital along the axis of Vzz holds 1.18 electrons, and the two across it 0.85 each on average; Sn3's valence shell holds 1.45 s and 3.33 p electrons, of which the p orbital along the axis of Vzz holds 0.99 electrons, and the two across it 1.17 each on average. These counts move charge from anions to cations, so they compare only between sites with like neighbours, and to about 0.03 electron. In our tests such counts followed large changes of a gradient, but not always those of about 10%. In a few test crystals an s electron was worth about +3.6 mm/s of shift, and a p electron −0.4."]}, "run_times": {"this_property": ["r²SCAN single point with electric field gradients, 2 runs (10 atoms): 16 s (726 k-points) and 61 s (1,568 k-points) on 16 vCPUs (Intel Xeon).", "r²SCAN single point (10 atoms, 324 k-points): 65 s on 4 vCPUs (Intel Xeon).", "Together these used 25 vCPU-minutes."]}}